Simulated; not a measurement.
{"step": "Al(CH3CH(CH2)CH3)2* + ZrI4* → Al(CH3CH(CH2)CH3)2I* + ZrI3*", "abbreviations": {"CH3CH(CH2)CH3": "isobutyl, C4H9"}, "face": "D0₂₃-ZrAl₃(110)", "about": "Part of a network of reactions for the thermal atomic layer deposition of ZrAl3 on itself. The slab was cut from the crystal at rev-vdW-DF2's lattice (a = 4.007, c = 17.296 Å), and is 8.6 Å thick, with its lowest 57% of atoms held and Al outermost. In rev-vdW-DF2 it had the lowest surface energy of 26 endings of 5 low-index faces that aren't polar, each in its smallest cell, at chemical potentials midway between those of the film's equilibria with its two neighbouring solids. In rev-vdW-DF2's tests of this slab with Cl, CO and an adatom, a finer k-mesh than the energies' moved an energy of adsorption by up to 0.03 eV (1.9%), a wider cell (where the site was the same) by 0.01 eV (0.7%), and more held layers by 0.05 eV (3.6%), where the percentages are of those energies' mean size. The film is taken to be this form of the crystal, though it may grow in another, or be amorphous.", "method": "Plane-wave PAW DFT in our DFT code. rev-vdW-DF2 made the structures and vibrations, from starts that learned potentials proposed, and r²SCAN+rVV10, optB88-vdW and RPBE are single points on those structures. optB88-vdW is close kin to rev-vdW-DF2, so their agreement shows little, and RPBE has no dispersion, so it binds large fragments too weakly. A star marks what is adsorbed. Each fragment is alone in its cell on a clean face, where a film that grows is crowded and rough. Energies are electronic, with no zero-point energy unless they say so. The slab is Al110Zr30, with its lowest 80 atoms held, in a cell of 2.45 nm² by 27.5 Å, with a dipole correction. Its k-mesh is 2×2 shifted for structures and 2×2 shifted for energies, which are extrapolated from a Gaussian smearing of 0.2 eV. Each energy had a search for lower electronic states. rev-vdW-DF2's also tested for a magnet, and the other methods have spin only where it found one. Wavenumbers are with the slab held still, so by the reduced mass the stretch of a bond to one of its atoms is too low, by up to about half where that atom is much the lighter. Reactants and products are each at their lowest found, and apart, from runs that aren't among those timed here. For a metal complex that any cycle doses, a whole silane, H2, O2, O3 and N2O, that is only among the forms in which it lands from the gas. Atoms count as bonded within 1.22 times the sum of their covalent radii plus 0.1 Å, and hollows of different stacking aren't told apart.", "search": "The learned potential PET-MAD began 18 scans and 40 guesses with the bonds half made, and refined the lowest, which it also tried at 24 other places. Another learned potential climbed from 32 copies of the lowest tops. DFT tried 5 of the lowest paths, and a lower one may exist. Moves between sites and conformers are taken to be faster than the step. One calculator jumped between all these structures, which is the likely cause of any warning on its trajectory's energy.", "known_errors": ["Against 15 barriers of small molecules on Ru, Rh, Ir and NiAl, derived from measurements (three are those of functionals that match molecular beams, one of them RPBE), the mean absolute error was 0.41 eV (46% of the mean size) in rev-vdW-DF2, 0.50 (55%) in r²SCAN+rVV10, 0.35 (39%) in optB88-vdW and 0.16 (18%) in RPBE. On average rev-vdW-DF2 put the 7 from the gas 0.56 eV (77%) too low, the 5 splittings on the surface 0.29 eV (31%) too low and the 3 recombinations 0.28 eV (22%) too high. In rev-vdW-DF2, 29 differences between them of over 0.2 eV (0.87 on average) were 58% off, and 86% had the right sign. So rev-vdW-DF2 missed our pass mark (0.2 eV and 25%, with differences under 50% off and 85% right in sign). RPBE met it. Trends between faces are barely tested. No measured case had a halogen, a precursor or a large ligand, or was on Mo or a silicide.", "In all 26 whole reactions that were checked against tabulated enthalpies (of metal halides, carbonyls and RuO₄), all four methods put the way from the gaseous precursor to the film too far uphill, by a mean 1.6 to 1.9 eV a molecule (47% to 57% of the mean size). Their spread doesn't show this error, and how it's shared among the steps is unknown.", "A random 162 steps were searched again on PET-MAD alone, about three times as hard and from another seed. In rev-vdW-DF2 its top was over 0.1 eV lower (about 14% of a typical barrier) in 24, and that much higher in 11. Only 10 of the lower ones were converged saddles that lead to the products, and those were at most 0.5 eV lower.", "As a test of the program alone, VASP made r²SCAN+rVV10 single points on the same structures for 1099 steps of smaller fragments without spin. Its barriers differed from our DFT code's by a mean 0.004 eV (0.6% of their mean size), and by at most 0.03."], "outcome": "The top is a saddle that was converged on DFT's forces, with a negative curvature along its mode. DFT relaxations from its two sides gave the structures before and after it. Those could stop at 0.05 eV/Å, so either may be a shelf and no true minimum.", "top_above_the_reactants_eV": {"r²SCAN+rVV10": 0.71, "optB88-vdW": 0.52, "RPBE": 0.76}, "reaction_energy_eV": {"rev-vdW-DF2": 0.45, "r²SCAN+rVV10": 0.45, "optB88-vdW": 0.43, "RPBE": 0.24, "range": "0.21 eV, 54% of their mean size (0.02 eV without RPBE)", "signs": "agree"}, "rates": {"about": "By transition-state theory, at kT/h over the highest in free energy of the top and the two sides, with no tunnelling, diffusion or count of equivalent paths. Where two fragments meet, a constant is per site, and is to be multiplied by both coverages. The adsorbate's atoms vibrate harmonically on a rigid slab, with imaginary modes and those under 50 cm⁻¹ raised to that, which understates the entropy of what is loosely bound.", "°C": [200, 300, 400], "forward": {"rev-vdW-DF2_zero_point_change_to_the_top_eV": -0.03, "rev-vdW-DF2_prefactor_over_the_top_at_300_°C_per_s": "4.8e+12", "log10_rate_constant_per_s": {"rev-vdW-DF2": [6.5, 7.6, 8.3], "r²SCAN+rVV10": [5.3, 6.6, 7.5], "optB88-vdW": [7.4, 8.3, 9.0], "RPBE": [4.8, 6.2, 7.2], "range": [2.6, 2.1, 1.8], "range_without_RPBE": [2.1, 1.7, 1.5]}}, "backward": {"rev-vdW-DF2_zero_point_change_to_the_top_eV": -0.04, "rev-vdW-DF2_prefactor_over_the_top_at_300_°C_per_s": "2.3e+12", "log10_rate_constant_per_s": {"rev-vdW-DF2": [11.2, 11.4, 11.5], "r²SCAN+rVV10": [9.9, 10.4, 10.7], "optB88-vdW": [11.8, 11.9, 12.0], "RPBE": [7.2, 8.1, 8.7], "range": [4.6, 3.8, 3.3], "range_without_RPBE": [1.9, 1.5, 1.3]}}}, "in_rev-vdW-DF2": {"apart": {"Al(CH3CH(CH2)CH3)2*": "Al to 3 Al and 1 Zr; C to 1 Al", "ZrI4*": "Zr to 4 Al and 1 Zr; I to 1 Al (×4)", "Al(CH3CH(CH2)CH3)2I*": "Al to 2 Al and 1 Zr; C to 1 Al; I to 1 Al", "ZrI3*": "Zr to 5 Al; I to 1 Al (×3)"}, "along_the_path": {"before": {"eV_against_the_top_on_the_structures_mesh": -0.59, "parting_Zr28–I32_Å": 2.95, "forming_Al1–I32_Å": 4.86, "bonded": "Al to 3 Al and 1 Zr; C to 1 Al; Zr to 4 Al and 1 Zr; I to 1 Al (×4)"}, "top": {"eV_against_the_top_on_the_structures_mesh": 0.0, "parting_Zr28–I32_Å": 4.83, "forming_Al1–I32_Å": 3.11, "bonded": "Al to 2 Al and 1 Zr; Zr to 4 Al and 1 Zr; I to 1 Al (×3); I to 2 Al"}, "after": {"eV_against_the_top_on_the_structures_mesh": -0.02, "parting_Zr28–I32_Å": 5.09, "forming_Al1–I32_Å": 3.15, "bonded": "Al to 2 Al and 1 Zr; Zr to 4 Al and 1 Zr; I to 1 Al (×4)"}}, "at_the_top": {"bonds_to_the_slab_Å": {"Al1–Al(s)": [2.89, 3.0], "Al1–Zr(s)": [3.07], "Zr28–Zr(s)": [3.02], "Zr28–Al(s)": [3.04, 3.1, 3.15, 3.2], "I29–Al(s)": [2.95], "I30–Al(s)": [3.21, 3.25], "I31–Al(s)": [3.1], "I32–Al(s)": [2.66]}, "own_bonds_Å": {"Al1–C2": 2.05, "C2–C5": 1.54, "C5–C7": 1.53, "C5–C11": 1.53, "Al1–C15": 2.02, "C15–C18": 1.53, "C18–C20": 1.52, "C18–C24": 1.53, "Zr28–I29": 2.81, "Zr28–I30": 2.83, "Zr28–I31": 2.8, "Al1–I32": 3.11}, "bader_charge_e": -1.23, "bader_charges_e": {"Al1": 1.42, "C2": -0.69, "C5": 0.07, "C7": 0.02, "C11": 0.01, "C15": -0.65, "C18": 0.08, "C20": 0.02, "C24": 0.02, "Zr28": 1.3, "I29": -0.56, "I30": -0.55, "I31": -0.55, "I32": -0.7}, "work_function_eV": {"clean": 4.21, "with_it": 4.25}, "d_band_centre_of_the_bonded_atoms_when_clean_eV": 1.24, "largest_move_of_a_slab_atom_Å": 0.14, "wavenumbers_cm-1": "13i 16 27 30 32 38 40 47 52 56 60 62 66 73 80 80 89 94 99 103 111 116 162 176 185 187 196 214 230 239 264 287 301 343 368 376 416 418 542 568 595 647 806 811 875 891 926 928 936 943 976 994 1045 1052 1133 1137 1157 1160 1168 1174 1242 1280 1288 1303 1342 1344 1359 1361 1370 1384 1417 1419 1428 1432 1440 1443 1445 1448 2612 2746 2841 2889 2890 2891 2897 2925 2932 2934 2956 2963 2986 2988 2993 2994 2996 3029", "structure_Å": "Al1 0.00 0.00 1.64; C2 1.82 0.10 2.59; H3 1.50 0.52 3.57; H4 2.51 0.90 2.24; C5 2.64 -1.18 2.84; H6 2.77 -1.72 1.88; C7 1.91 -2.11 3.81; H8 0.94 -2.43 3.42; H9 2.51 -3.01 4.02; H10 1.73 -1.59 4.77; C11 4.04 -0.84 3.38; H12 4.65 -1.75 3.51; H13 3.96 -0.33 4.35; H14 4.59 -0.17 2.70; C15 -1.53 -0.51 2.86; H16 -1.10 -0.50 3.88; H17 -2.18 0.38 2.82; C18 -2.40 -1.75 2.70; H19 -2.73 -1.83 1.62; C20 -1.67 -3.06 2.99; H21 -0.79 -3.20 2.34; H22 -2.33 -3.93 2.83; H23 -1.32 -3.08 4.04; C24 -3.70 -1.66 3.49; H25 -4.35 -2.53 3.32; H26 -3.49 -1.59 4.57; H27 -4.27 -0.75 3.21; Zr28 -2.81 6.83 1.55; I29 -0.24 7.13 2.65; I30 -4.00 4.66 2.92; I31 -4.03 9.11 2.62; I32 -0.30 2.89 2.75; Zr(s) -0.19 0.05 -1.42; Al(s) -0.27 2.57 0.12; Al(s) 2.13 1.05 0.00; Zr(s) -2.88 6.53 -1.45; Al(s) -5.20 5.47 0.02; Al(s) -2.83 4.04 -0.01; Al(s) -2.93 9.25 -0.28; Al(s) -0.43 7.70 -0.24"}}, "notes": ["Whatever has over nine atoms other than H is in a wider cell than the rest. Each energy is taken against its own cell's clean slab."], "run_times": ["a search for a fragment's poses with the learned potential PET-MAD (167 atoms): 1,489 s on 16 vCPUs (AMD EPYC).", "a search for a step's saddles with the learned potential PET-MAD (172 atoms): 5,256 s on 16 vCPUs (AMD EPYC).", "rev-vdW-DF2 search for a saddle and its ends in our DFT code, with the learned potential PET-MAD choosing the steps, 2 runs (172 atoms): 868 to 6,284 s each on 16 vCPUs (AMD EPYC, Intel Xeon).", "rev-vdW-DF2 relaxation of a slab in our DFT code (140 atoms): 65 s on 16 vCPUs (AMD EPYC).", "rev-vdW-DF2 single point on a slab in our DFT code, with a search for lower electronic states, 3 runs (140 to 172 atoms): 54 to 376 s each on 16 vCPUs (AMD EPYC).", "r²SCAN+rVV10 single point on a slab in our DFT code, with a search for lower electronic states, 2 runs (140 to 172 atoms): 318 to 583 s each on 16 vCPUs (Intel Xeon).", "optB88-vdW single point on a slab in our DFT code, with a search for lower electronic states, 2 runs (140 to 172 atoms): 87 to 107 s each on 16 vCPUs (AMD EPYC, Intel Xeon).", "RPBE single point on a slab in our DFT code, with a search for lower electronic states, 2 runs (140 to 172 atoms): 33 to 58 s each on 16 vCPUs (AMD EPYC).", "searches for saddles and their ends with a learned potential, and not DFT (172 atoms): 51 s on one shared H100.", "rev-vdW-DF2 force constants of an adsorbate by finite differences in our DFT code, 6 runs (172 atoms): 914 to 3,477 s each on 16 vCPUs (AMD EPYC, Intel Xeon)."]}